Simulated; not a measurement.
{"formula": "BaErCuSe3", "space_group": "Cmcm", "property": "infrared spectrum", "method": {"name": "r²SCAN+rVV10, from the harmonic vibrations at Γ and the Born charges, with the response to a field in r²SCAN", "program": "our DFT code", "known_error": "In our tests of r²SCAN on 200 measured infrared and Raman lines of 41 crystals, half of the frequencies were within 1.6% and nine in ten within 7%, soft ones worst, but no intensity was compared with a measurement; none of those tests used our PAW files with 4f in the core."}, "notes": ["By symmetry, the optical modes are 5Ag + 4B1g + B2g + 5B3g, seen in Raman spectra alone; 6B1u + 6B2u + 4B3u, seen in infrared spectra alone; and 2Au, seen in neither.", "Only a few kinds of bond are examined in naming a mode's motion, so it may also stretch others.", "The lines are at their harmonic, transverse frequencies. Stability away from Γ wasn't calculated. Intensities are areas, averaged over directions and for a mole of the formula as it's written. A relative one has the largest as 100, and is null where symmetry forbids the line. Brackets give the direction of the field that is absorbed. Only the main shares of the kinetic energy are given.", "The remaining notes are on the crystal's structure and ground state.", "Er is calculated as trivalent, with its 4f electrons held in the core, so their moment and levels are left out. Its PAW file is pslibrary's, regenerated with an added f projector that was set by agreement with VASP.", "r²SCAN+rVV10 puts Cu's and Ag's filled d levels too high, so such a compound's gap is typically 0.6 to 1.1 eV too narrow, and can close."], "values": {"infrared_active_lines": 16, "strongest_line_cm-1": 133, "its_intensity_km_per_mol": 360, "total_intensity_km_per_mol": 1115, "highest_polar_longitudinal_frequency_cm-1": 215, "lines": [{"frequency_cm-1": 48, "symmetry": "B1u (∥ c)", "relative_intensity": 2, "raman_active": false, "kinetic_energy": "Er 37%, Ba 32%, Se 29%"}, {"frequency_cm-1": 53, "symmetry": "Au", "relative_intensity": null, "raman_active": false, "kinetic_energy": "Er 71%, Se 29%"}, {"frequency_cm-1": 57, "symmetry": "B1g", "relative_intensity": null, "raman_active": true, "kinetic_energy": "Ba 37%, Cu 37%, Se 26%"}, {"frequency_cm-1": 65, "symmetry": "B3u (∥ a)", "relative_intensity": 2, "raman_active": false, "kinetic_energy": "Cu 41%, Er 35%, Se 19%"}, {"frequency_cm-1": 65, "symmetry": "Ag", "relative_intensity": null, "raman_active": true, "kinetic_energy": "Ba 42%, Se 30%, Cu 28%"}, {"frequency_cm-1": 73, "symmetry": "B3g", "relative_intensity": null, "raman_active": true, "kinetic_energy": "Ba 77%, Se 18%"}, {"frequency_cm-1": 83, "symmetry": "B1u (∥ c)", "relative_intensity": 4, "raman_active": false, "kinetic_energy": "Er 40%, Se 32%, Cu 22%"}, {"frequency_cm-1": 85, "symmetry": "B1g", "relative_intensity": null, "raman_active": true, "kinetic_energy": "Ba 52%, Cu 38%"}, {"frequency_cm-1": 86, "symmetry": "B3g", "relative_intensity": null, "raman_active": true, "kinetic_energy": "Cu 53%, Se 33%"}, {"frequency_cm-1": 88, "symmetry": "B3u (∥ a)", "relative_intensity": 0, "raman_active": false, "kinetic_energy": "Ba 62%, Cu 23%"}, {"frequency_cm-1": 92, "symmetry": "B2u (∥ b)", "relative_intensity": 5, "raman_active": false, "kinetic_energy": "Cu 40%, Se 33%, Er 25%"}, {"frequency_cm-1": 92, "symmetry": "B1u (∥ c)", "relative_intensity": 16, "raman_active": false, "kinetic_energy": "Ba 38%, Er 27%, Se 19%"}, {"frequency_cm-1": 97, "symmetry": "Ag", "relative_intensity": null, "raman_active": true, "kinetic_energy": "Ba 52%, Cu 26%, Se 23%"}, {"frequency_cm-1": 106, "symmetry": "B2u (∥ b)", "relative_intensity": 33, "raman_active": false, "kinetic_energy": "Ba 70%, Se 18%"}, {"frequency_cm-1": 121, "symmetry": "B2u (∥ b)", "relative_intensity": 0, "raman_active": false, "kinetic_energy": "Er 74%, Cu 16%"}, {"frequency_cm-1": 128, "symmetry": "Au", "relative_intensity": null, "raman_active": false, "kinetic_energy": "Se 71%, Er 29%"}, {"frequency_cm-1": 133, "symmetry": "B3u (∥ a)", "relative_intensity": 100, "raman_active": false, "kinetic_energy": "Se 65%, Er 25%"}, {"frequency_cm-1": 133, "symmetry": "B2g", "relative_intensity": null, "raman_active": true, "kinetic_energy": "Se 100%"}, {"frequency_cm-1": 138, "symmetry": "B1g", "relative_intensity": null, "raman_active": true, "kinetic_energy": "Se 92%"}, {"frequency_cm-1": 145, "symmetry": "B1u (∥ c)", "relative_intensity": 50, "raman_active": false, "kinetic_energy": "Se 55%, Er 35%"}, {"frequency_cm-1": 152, "symmetry": "B3g", "relative_intensity": null, "raman_active": true, "kinetic_energy": "Se 89%"}, {"frequency_cm-1": 162, "symmetry": "B1g", "relative_intensity": null, "raman_active": true, "kinetic_energy": "Se 73%, Cu 25%", "motion": "stretches Cu–Se"}, {"frequency_cm-1": 164, "symmetry": "Ag", "relative_intensity": null, "raman_active": true, "kinetic_energy": "Se 66%, Cu 31%", "motion": "stretches Cu–Se"}, {"frequency_cm-1": 164, "symmetry": "B3u (∥ a)", "relative_intensity": 9, "raman_active": false, "kinetic_energy": "Se 74%, Cu 25%", "motion": "stretches Cu–Se"}, {"frequency_cm-1": 165, "symmetry": "Ag", "relative_intensity": null, "raman_active": true, "kinetic_energy": "Se 90%"}, {"frequency_cm-1": 166, "symmetry": "B2u (∥ b)", "relative_intensity": 33, "raman_active": false, "kinetic_energy": "Se 76%, Er 20%"}, {"frequency_cm-1": 170, "symmetry": "B2u (∥ b)", "relative_intensity": 8, "raman_active": false, "kinetic_energy": "Se 72%, Er 23%"}, {"frequency_cm-1": 174, "symmetry": "B1u (∥ c)", "relative_intensity": 32, "raman_active": false, "kinetic_energy": "Se 52%, Cu 27%, Er 21%", "motion": "stretches Cu–Se"}, {"frequency_cm-1": 181, "symmetry": "Ag", "relative_intensity": null, "raman_active": true, "kinetic_energy": "Se 92%"}, {"frequency_cm-1": 184, "symmetry": "B3g", "relative_intensity": null, "raman_active": true, "kinetic_energy": "Se 61%, Cu 39%", "motion": "stretches Cu–Se"}, {"frequency_cm-1": 186, "symmetry": "B2u (∥ b)", "relative_intensity": 4, "raman_active": false, "kinetic_energy": "Se 53%, Cu 28%, Er 19%", "motion": "stretches Cu–Se"}, {"frequency_cm-1": 191, "symmetry": "B1u (∥ c)", "relative_intensity": 12, "raman_active": false, "kinetic_energy": "Se 74%"}, {"frequency_cm-1": 197, "symmetry": "B3g", "relative_intensity": null, "raman_active": true, "kinetic_energy": "Se 99%"}]}, "structure": {"cell": {"a": 4.121, "b": 13.897, "c": 10.49}, "sites": [["Ba", "4c", 0, 0.2536, 0.25], ["Er", "4a", 0, 0, 0], ["Cu", "4c", 0, 0.5329, 0.25], ["Se", "4c", 0, 0.9325, 0.25], ["Se", "8f", 0, 0.366, 0.5594]], "relaxed_in": "r²SCAN+rVV10", "starting_structure": "a calculated one from the Open Quantum Materials Database"}, "ground_state": {"method": "r²SCAN+rVV10", "program": "our DFT code", "energy_above_hull_meV_per_atom": 0, "magnetic_order_without_4f_moments": "none"}, "notes_on_the_results": {"notes": ["The Born charges, as means over directions and each element's atoms, are 2.94 for Ba, 3.76 for Er, 0.45 for Cu and −2.38 for Se. A line's dipole needn't follow from the mean Born charges, since their principal values run from 2.32 to 4.58 for Er and from −3.12 to −1.90 for Se."]}, "run_times": {"this_property": ["Our DFT code, r²SCAN+rVV10 finite-difference Γ-point phonons with their ground state (12 atoms, 96 k-points): 7.5 min on 16 vCPUs (AMD EPYC).", "Our DFT code, r²SCAN DFPT permittivity and Born charges with their ground state (12 atoms, 96 k-points, 96-point k-mesh for the field's response in a reduced basis): 6.2 min on 16 vCPUs (AMD EPYC).", "Together these used 3.7 vCPU-hours."]}}